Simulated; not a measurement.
{"material": "PtS₂ on MoO₃", "family": "stacked monolayers of unlike semiconductors", "design": {"first": "MoO3", "second": "PtS2"}, "what": "The band offsets of one monolayer on another. The barrier for an electron is the second sheet's conduction edge less the first's, and for a hole the first's valence edge less the second's. Where a sheet's two faces are of different elements, the one named last faces the other sheet. A polar sheet's free structure may be given either way up. No sheet's stability was tested. Structures are Cartesian, in Å.", "method": "The programs are VASP 6.6.1 (our patched build r9) and our DFT code, both without spin polarisation. Each free sheet is relaxed in r²SCAN+rVV10 in VASP, within its structure type, after a rough relaxation in PBEsol. Its band edges against the vacuum are from HSE06 in VASP, plus a shift by spin–orbit coupling. Its r²SCAN edges, which are given for comparison, are also VASP's, without the coupling. For MoO₃, the spin–orbit shift is from r²SCAN in VASP. For PtS₂, the spin–orbit shift is from r²SCAN in VASP. A slightly strained common cell gives the spacing, the binding and the dipole that joining makes, which is added to the offsets. The stack is relaxed in r²SCAN+rVV10 in VASP, with no dipole correction, and then in our DFT code, with a dipole correction, to forces of 0.03 eV/Å. Its binding and dipole are from single points in r²SCAN+rVV10 in our DFT code, with a dipole correction and without spin–orbit coupling. The common cell stands for a twisted or incommensurate stack, on which the spacing and binding depend. The sheets' mixing of states and screening of each other are left out, as are excitons, and an alloy is one ordered cell. The check against measurements used only VASP, with spin–orbit shifts from r²SCAN, so the steps in our DFT code are untested against measurement.", "check_against_measurements": {"summary": "No barrier for electrons was scored against a measurement in this family. Five between dichalcogenides of Mo, W or Pt were missed by 0.07 eV on average (Baranowski 2017, Li 2021, Catanzaro 2023, Zhao 2024, Zhang 2025). The one that was found for another sheet, from MoS₂ into BN, is converted from two measurements for holes that disagree (Xing 2020, Huberich 2026), and the calculation is 1.3 eV under their mean. The barrier for holes failed its check, mostly through doubtful measurements that it missed by up to 2.8 eV, as from WSe₂ into SnS₂ (Zribi 2019). It was 0.4 to 0.5 eV too small into BN from three dichalcogenides (Ulstrup 2019, Sushko 2020, Magorrian 2022), and 0.4 too large from MoSe₂ into PbI₂ (Xiao 2020). From WS₂ into GaS it is 0.97 eV, against 0.58 for stoichiometric GaS and 0.92 for a sulphur-poor film (Lu 2021). The least change below is a guess from those misses. No binding energy was checked.", "properties": {"barrier for electrons": {"bar": "unchecked", "least_change_taken_as_resolved": "0.6 eV"}}, "failed": {"barrier for holes": "an error in a change of 1.12 eV, against a bar of 0.35 and 1.07 for predicting no change, mostly through three doubtful measurements among nine"}}, "caution": "Some of these results are doubtful; see the notes after them.", "first": {"name": "MoO3", "formula": "MoO3", "structure_type": "a double layer of distorted octahedra, as in α-MoO₃", "edges_against_the_facing_vacuum_eV": {"r2SCAN": {"valence": -8.872, "conduction": -6.752}, "HSE06": {"valence": -9.577, "conduction": -6.537}, "HSE06_with_spin_orbit_shift": {"valence": -9.576, "conduction": -6.539}}, "edges_in_this_cell's_zone": ["1.18 Å⁻¹ from Γ", "Γ"], "gap_eV": 3.037, "least_direct_gap_eV": 4.009, "vacuum_rise_from_far_to_facing_side_eV": 0.0, "before_relaxing": {"symbols": ["Mo", "O", "Mo", "O", "O", "O", "O", "O"], "cell": [[3.697, 0.0, 0.0], [0.0, 3.962, 0.0], [0.0, 0.0, 20.131664]], "positions": [[2.77275, 0.33677, 8.661814], [0.92425, 0.007528, 9.180178], [0.92425, 3.62523, 11.46985], [2.77275, 2.064598, 8.844766], [2.77275, 3.954472, 10.951486], [2.77275, 0.137878, 7.0], [0.92425, 1.897402, 11.286898], [0.92425, 3.824122, 13.131664]]}, "relaxed": {"symbols": ["Mo", "O", "Mo", "O", "O", "O", "O", "O"], "cell": [[3.667456, 0.0, 0.0], [0.0, 3.869042, 0.0], [0.0, 0.0, 20.28206]], "positions": [[2.750592, 0.274775, 8.664203], [0.916864, -0.008938, 9.208297], [0.916864, 3.594267, 11.617857], [2.750592, 2.016158, 8.907347], [2.750592, 3.877981, 11.073763], [2.750592, 0.137894, 7.0], [0.916864, 1.852884, 11.374713], [0.916864, 3.731148, 13.28206]]}}, "second": {"name": "PtS2", "formula": "PtS2", "structure_type": "octahedra, like CdI₂", "edges_against_the_facing_vacuum_eV": {"r2SCAN": {"valence": -6.638, "conduction": -4.574}, "HSE06": {"valence": -7.033, "conduction": -4.344}, "HSE06_with_spin_orbit_shift": {"valence": -6.944, "conduction": -4.323}}, "edges_in_this_cell's_zone": ["0.49 Å⁻¹ from Γ", "0.46 Å⁻¹ from Γ"], "gap_eV": 2.621, "least_direct_gap_eV": 2.742, "vacuum_rise_from_far_to_facing_side_eV": -0.0, "before_relaxing": {"symbols": ["S", "Pt", "S"], "cell": [[3.4463, 0.0, 0.0], [-1.72315, 2.984583, 0.0], [0.0, 0.0, 16.719636]], "positions": [[-0.0, 1.989722, 7.0], [0.0, 0.0, 8.359818], [1.72315, 0.994861, 9.719636]]}, "relaxed": {"symbols": ["S", "Pt", "S"], "cell": [[3.526141, 0.0, 0.0], [-1.76307, 3.053728, 0.0], [0.0, 0.0, 16.491463]], "positions": [[-0.0, 2.035818, 7.0], [-0.0, 0.0, 8.245732], [1.76307, 1.017909, 9.491463]]}}, "alignment": "type II, with electrons in MoO₃ and holes in PtS₂, 0.43 eV apart", "barriers_from_first_into_second_eV": {"electron": 2.188, "hole": -2.605}, "stack": {"principal_strains": [[0.0265, -0.0191], [0.0202, -0.0246]], "spacing_A": 2.869, "rigid_binding_meV_per_A2": 9.91, "rise_of_second_sheet_by_the_dipole_eV": -0.027, "before_relaxing": {"symbols": ["Mo", "O", "Mo", "O", "O", "O", "O", "O", "Mo", "O", "Mo", "O", "O", "O", "O", "O", "Mo", "O", "Mo", "O", "O", "O", "O", "O", "Mo", "O", "Mo", "O", "O", "O", "O", "O", "Mo", "O", "Mo", "O", "O", "O", "O", "O", "Mo", "O", "Mo", "O", "O", "O", "O", "O", "S", "Pt", "S", "S", "Pt", "S", "S", "Pt", "S", "S", "Pt", "S", "S", "Pt", "S", "S", "Pt", "S", "S", "Pt", "S", "S", "Pt", "S"], "cell": [[7.194985, 0.0, 0.0], [3.597493, 11.914894, 0.0], [0.0, 0.0, 25.824523]], "positions": [[4.496866, 7.661202, 8.664203], [6.295612, 7.952438, 9.208297], [6.295612, 4.253692, 11.617857], [4.496866, 5.873645, 8.907347], [4.496866, 3.962455, 11.073763], [4.496866, 7.801712, 7.0], [6.295612, 6.041249, 11.374713], [6.295612, 4.113182, 13.28206], [4.496866, 3.689571, 8.664203], [6.295612, 3.980806, 9.208297], [6.295612, 0.282061, 11.617857], [4.496866, 1.902014, 8.907347], [8.094359, 11.905718, 11.073763], [4.496866, 3.830081, 7.0], [6.295612, 2.069617, 11.374713], [6.295612, 0.14155, 13.28206], [8.094359, 7.661202, 8.664203], [2.69812, 7.952438, 9.208297], [2.69812, 4.253692, 11.617857], [8.094359, 5.873645, 8.907347], [8.094359, 3.962455, 11.073763], [8.094359, 7.801712, 7.0], [2.69812, 6.041249, 11.374713], [2.69812, 4.113182, 13.28206], [8.094359, 3.689571, 8.664203], [2.69812, 3.980806, 9.208297], [2.69812, 0.282061, 11.617857], [0.899373, 1.902014, 8.907347], [4.496866, 11.905718, 11.073763], [8.094359, 3.830081, 7.0], [2.69812, 2.069617, 11.374713], [2.69812, 0.14155, 13.28206], [4.496866, 11.632833, 8.664203], [2.69812, 0.009175, 9.208297], [6.295612, 8.225324, 11.617857], [4.496866, 9.845277, 8.907347], [4.496866, 7.934087, 11.073763], [4.496866, 11.773344, 7.0], [6.295612, 10.01288, 11.374713], [6.295612, 8.084813, 13.28206], [8.094359, 11.632833, 8.664203], [6.295612, 0.009175, 9.208297], [2.69812, 8.225324, 11.617857], [8.094359, 9.845277, 8.907347], [8.094359, 7.934087, 11.073763], [8.094359, 11.773344, 7.0], [9.893105, 10.01288, 11.374713], [2.69812, 8.084813, 13.28206], [7.504986, 8.113263, 18.824523], [9.303732, 9.106171, 17.578791], [7.504986, 10.099078, 16.33306], [5.70624, 5.134539, 18.824523], [7.504985, 6.127447, 17.578791], [5.70624, 7.120355, 16.33306], [3.907493, 2.155816, 18.824523], [5.706239, 3.148724, 17.578791], [3.907493, 4.141631, 16.33306], [5.70624, 11.091986, 18.824523], [3.907493, 0.17, 17.578791], [2.108747, 1.162907, 16.33306], [3.907493, 8.113263, 18.824523], [5.706239, 9.106171, 17.578791], [3.907493, 10.099078, 16.33306], [2.108747, 5.134539, 18.824523], [3.907493, 6.127447, 17.578791], [9.303732, 7.120355, 16.33306], [7.504986, 2.155816, 18.824523], [2.108746, 3.148724, 17.578791], [7.504986, 4.141631, 16.33306], [9.303733, 11.091986, 18.824523], [0.31, 0.17, 17.578791], [5.70624, 1.162907, 16.33306]]}, "relaxed": {"symbols": ["Mo", "O", "Mo", "O", "O", "O", "O", "O", "Mo", "O", "Mo", "O", "O", "O", "O", "O", "Mo", "O", "Mo", "O", "O", "O", "O", "O", "Mo", "O", "Mo", "O", "O", "O", "O", "O", "Mo", "O", "Mo", "O", "O", "O", "O", "O", "Mo", "O", "Mo", "O", "O", "O", "O", "O", "S", "Pt", "S", "S", "Pt", "S", "S", "Pt", "S", "S", "Pt", "S", "S", "Pt", "S", "S", "Pt", "S", "S", "Pt", "S", "S", "Pt", "S"], "cell": [[7.194985, 0.0, 0.0], [3.597493, 11.914894, 0.0], [0.0, 0.0, 25.820953]], "positions": [[4.487127, 7.621759, 8.710541], [6.285573, 7.973787, 9.27945], [6.260391, 4.336297, 11.709238], [4.480927, 5.895698, 8.9419], [4.46659, 3.985178, 11.134061], [4.488569, 7.78705, 7.052049], [6.277449, 6.066969, 11.511195], [6.222993, 4.143355, 13.365833], [4.471417, 3.658588, 8.739547], [6.27085, 4.004688, 9.31833], [6.290539, 0.350158, 11.661903], [4.478905, 1.928891, 8.937151], [8.087106, 11.92874, 11.081864], [4.468707, 3.850668, 7.083837], [6.279248, 2.08551, 11.51388], [6.310535, 0.092944, 13.310173], [8.084613, 7.62176, 8.71054], [2.688082, 7.973783, 9.279444], [2.6629, 4.336297, 11.709236], [8.078423, 5.895699, 8.941902], [8.064081, 3.985178, 11.134062], [8.086066, 7.787049, 7.05205], [2.679955, 6.066968, 11.511196], [2.6255, 4.143356, 13.365831], [8.068913, 3.658591, 8.739547], [2.673357, 4.004691, 9.318331], [2.693046, 0.350157, 11.661903], [0.881413, 1.928891, 8.93715], [4.489615, 11.928741, 11.081861], [8.0662, 3.850669, 7.083838], [2.681756, 2.085508, 11.513876], [2.713042, 0.092943, 13.31018], [4.487192, 11.599503, 8.706096], [2.688057, 0.036086, 9.280219], [6.291151, 8.312223, 11.671841], [4.485963, 9.868318, 8.894615], [4.489555, 7.950699, 11.105364], [4.488532, 11.80629, 7.051894], [6.284957, 10.032173, 11.412071], [6.309053, 8.185513, 13.334624], [8.084686, 11.599501, 8.706095], [6.285549, 0.036088, 9.280221], [2.693661, 8.31222, 11.671842], [8.083458, 9.868317, 8.894614], [8.08705, 7.950699, 11.105366], [8.086024, 11.806291, 7.051892], [9.882448, 10.032172, 11.412066], [2.71156, 8.185512, 13.334628], [7.533617, 8.122108, 18.683691], [9.332186, 9.06268, 17.415118], [7.535489, 10.029345, 16.158789], [5.735274, 5.126857, 18.741736], [7.534183, 6.081644, 17.479741], [5.729806, 7.016996, 16.211826], [3.941323, 2.119892, 18.72375], [5.739759, 3.105342, 17.490492], [3.947402, 4.064245, 16.247698], [5.73397, 11.071582, 18.666527], [3.935929, 0.128352, 17.429248], [2.134282, 1.120521, 16.205619], [3.936125, 8.122108, 18.683691], [5.734693, 9.06268, 17.415118], [3.937997, 10.029345, 16.158789], [2.137781, 5.126857, 18.741736], [3.93669, 6.081644, 17.47974], [9.327298, 7.016996, 16.211826], [7.538816, 2.119892, 18.72375], [2.142267, 3.105342, 17.490492], [7.544895, 4.064245, 16.247698], [9.331463, 11.071582, 18.666526], [0.338436, 0.128352, 17.429248], [5.731774, 1.12052, 16.205619]]}}, "notes_on_the_results": {"warnings": ["Whatever its alignment is said to be, the junction has next to no gap, by HSE06's or r²SCAN's edges or at the k-points of the strained stack. Electrons can then cross between the sheets, which the stack's coarse k-mesh counts badly, so the dipole, the barriers and the type of alignment are unreliable."]}, "run_times": ["relaxation in r²SCAN+rVV10, in our DFT code (72 atoms): 286 s on 8 vCPUs (Intel Xeon).", "single point in r²SCAN+rVV10, in our DFT code, 3 runs (24 to 72 atoms): 30 to 58 s each on 8 vCPUs (AMD EPYC, Intel Xeon)."]}